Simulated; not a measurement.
{"formula": "LaMg4Cu", "space_group": "Pmma", "property": "relaxed structure and formation energy", "method": {"name": "r²SCAN", "program": "dft", "known_error": "On alloys and other crystals with few anions or none in our tests, it missed measured formation enthalpies by 0.05 eV per atom and volumes by 1.5% on average. Its competing phases and elements may have used any of our builds. Put on one zero, their energies agreed within 0.13 meV per atom in nine of ten, but about one magnetic run in fifty ended in another state."}, "notes": ["A learned potential took the relaxation's first steps, and DFT finished it. No distortion of lower symmetry was looked for, except any that an order of spins or orbitals brings, so the crystal may be unstable against one.", "The hull is built from a list of measured and predicted phases of these elements, in the same method. Most of those were relaxed by a learned potential and then loosely by DFT, which in a few left the potential's cell as it was.", "In our tests the cohesive energies of 22 transition metals missed by 0.4 eV per atom on average, and a compound carries its elements' errors in proportion.", "The states at the Fermi level are averaged over about 0.1 eV.", "A label such as Mg1 counts that element's sites, in the structure's order.", "The formation energy is relative to double hcp La, hcp Mg and fcc Cu."], "caution": "Some of these results are doubtful; see the notes after them.", "values": {"formation_energy_eV_per_atom": -0.122, "energy_above_hull_meV_per_atom": 16, "cohesive_energy_eV_per_atom": 2.57, "band_gap_eV": 0.0, "states_at_fermi_level_per_eV_per_atom": 0.56, "unenhanced_sommerfeld_coefficient_mJ_per_K2_per_mol_of_atoms": 1.32, "density_g_per_cm3": 3.54, "volume_Å3_per_atom": 23.45, "magnetic_order": "none", "dimensions_of_bonding": 3, "is_polar": false, "nearest_neighbours_Å": {"Mg–Cu": 2.62, "La–Cu": 3.04}, "neighbours": {"La": "1 Cu at 3.04 Å and 12 Mg at 3.45 to 3.73 Å", "Mg1": "2 Cu at 2.62 Å (180° apart), 8 Mg (4 at 3.07 and 4 at 3.17 Å) and 2 La at 3.73 Å [cuboctahedron]", "Mg2": "2 Cu at 2.85 Å, 8 Mg (6 at 3.07 and 2 at 3.29 Å) and 2 La at 3.45 Å [distorted cuboctahedron]", "Mg3": "2 Cu at 2.79 Å, 6 Mg at 3.07 to 3.29 Å and 4 La (2 at 3.52 and 2 at 3.54 Å)", "Cu": "8 Mg (2 at 2.62, 4 at 2.79 and 2 at 2.85 Å) and 1 La at 3.04 Å"}, "lowest_mixture_of_other_formulas": [{"formula": "LaMg3", "space_group": "Fm-3m", "share_of_atoms": 0.667, "formation_energy_eV_per_atom": -0.152, "structure_is_from": "the Materials Project"}, {"formula": "MgCu2", "space_group": "Fd-3m", "share_of_atoms": 0.167, "formation_energy_eV_per_atom": -0.126, "structure_is_from": "the Materials Project"}, {"formula": "Mg2Cu", "space_group": "Fddd", "share_of_atoms": 0.167, "formation_energy_eV_per_atom": -0.095, "structure_is_from": "the Materials Project"}], "energy_above_that_mixture_meV_per_atom": 16}, "structure": {"cell": {"a": 8.588, "b": 4.32, "c": 7.583}, "sites": [["La", "2e", 0.25, 0, 0.4023], ["Mg", "2a", 0, 0, 0], ["Mg", "2f", 0.25, 0.5, 0.0484], ["Mg", "4j", 0.0637, 0.5, 0.7027], ["Cu", "2e", 0.25, 0, 0.8031]], "relaxed_in": "r²SCAN", "before_relaxation": {"source": "a calculated one from the Alexandria database", "space_group": "Pmma", "cell": {"a": 8.598, "b": 4.362, "c": 7.542}, "sites": [["La", "2e", 0.25, 0, 0.4016], ["Mg", "2a", 0, 0, 0], ["Mg", "2f", 0.25, 0.5, 0.0499], ["Mg", "4j", 0.0629, 0.5, 0.7004], ["Cu", "2e", 0.25, 0, 0.8007]]}}, "notes_on_the_results": {"notes": ["Another structure of this formula, one from the Materials Project in space group P-62m, lies 3 meV per atom below the crystal, which counts as a tie, and has nearly the same volume.", "No lower state came from starting with parallel or opposed spins."]}, "run_times": {"relaxation_and_ground_state": ["The learned potential PET-MAD, first guess at the structure, which DFT may not use (12 atoms): 12 s on 4 vCPUs (AMD EPYC).", "r²SCAN single point, 8 runs (12 atoms): from 11 s (108 k-points, light settings) to 34 s (108 k-points, spin-polarised, light settings) on 4 vCPUs (AMD EPYC), summing to 2.6 min.", "r²SCAN single point, 5 runs: from 8 s (12 atoms, 320 k-points) to 24 s (24 atoms, 56 k-points, spin-polarised, light settings) on 16 vCPUs (AMD EPYC), summing to 80 s.", "r²SCAN relaxation (12 atoms, 144 k-points, 5 steps): 13 s on 16 vCPUs (AMD EPYC).", "r²SCAN single point with band energies (12 atoms, 168 k-points, bands at 170 k-points): 13 s on 16 vCPUs (AMD EPYC).", "Together these used 40 vCPU-minutes."]}}